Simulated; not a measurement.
{"series": "A free film of wurtzite (P6₃mc) ZnO with (0001) faces, in a 2×2 cell, at its crystal's own lattice, with 2 × (OH⁻ added on the polarisation's positive face and H⁺ added on its negative one) in the cell", "what_changes": "the thickness", "about": "These values are gathered from the members' own records, and the series may have further members that aren't given here. A pair of members is compared in the methods that have both. The methods disagree on it if two put it in opposite orders, each by more than any stated margin, and it's otherwise too close to tell if one is within that margin. Signs are counted likewise. A percentage is null where the mean size is within the margin. Agreement between methods doesn't show that they're right.", "quantities": [{"quantity": "the mean surface energy of its two faces, against free H2O at 0 K, in J/m²", "methods_and_checks": ["Single points, in VASP unless another code is named, on r²SCAN+rVV10 structures that the learned potential PET-MAD searched, at 0 K with static nuclei. One-shot HSE06 is HSE06's energy and levels on r²SCAN+rVV10's orbitals, without self-consistency. It hasn't been checked against measurements. A search with twice the effort, from another seed, found a lower form, by over 0.02 J/m², in 3 of 34 films with an ending or moved ions that keep their phase. The largest gain was 0.09 J/m², or 8% of their mean surface energy. The records give the forms so found, but a film with no such start may have missed as much."], "members": [{"member": "2 layers", "note": "Its polar shift is only rough, and can be off by up to 40% of the crystal's. It's taken from its middle cations' bonded anions alone, as the film is too thin or too rearranged for their whole cages.", "r²SCAN+rVV10": 0.574, "r²SCAN": 0.463, "PBEsol": 0.436, "LDA": 0.457, "one-shot HSE06": 0.418, "HSE06": 0.419}, {"member": "3 layers", "r²SCAN+rVV10": 0.607, "r²SCAN": 0.49, "PBEsol": 0.461, "LDA": 0.482, "one-shot HSE06": 0.445, "HSE06": 0.445}, {"member": "4 layers", "r²SCAN+rVV10": 0.612, "r²SCAN": 0.491, "PBEsol": 0.462, "LDA": 0.486, "one-shot HSE06": 0.446}, {"member": "6 layers", "note": "The bare film that its change counts from is only metastable, 0.14 J/m² over one that has left the phase, in r²SCAN+rVV10.", "r²SCAN+rVV10": 0.615, "r²SCAN": 0.491, "PBEsol": 0.462, "LDA": 0.491, "one-shot HSE06": 0.445}, {"member": "7 layers", "r²SCAN+rVV10": 0.615, "r²SCAN": 0.49, "PBEsol": 0.462, "LDA": 0.492, "one-shot HSE06": 0.444}, {"member": "10 layers", "r²SCAN+rVV10": 0.615, "r²SCAN": 0.489, "PBEsol": 0.461, "LDA": 0.493, "one-shot HSE06": 0.443}], "agreement": {"margin": 0.02, "all methods": {"on_each_member's_sign": {"agree": 6, "disagree": 0}, "on_each_pair's_order": {"agree": 5, "disagree": 0, "too_close_to_tell": 10}}, "r²SCAN against r²SCAN+rVV10": {"on_each_member's_sign": {"agree": 6, "disagree": 0}, "on_each_pair's_order": {"agree": 5, "disagree": 0, "too_close_to_tell": 10}, "mean_difference": -0.121, "mean_absolute_difference_as_percent_of_the_mean_size": 19.9, "mean_absolute_difference_in_changes_between_members_as_percent_of_their_mean_size": null}, "PBEsol against r²SCAN+rVV10": {"on_each_member's_sign": {"agree": 6, "disagree": 0}, "on_each_pair's_order": {"agree": 5, "disagree": 0, "too_close_to_tell": 10}, "mean_difference": -0.149, "mean_absolute_difference_as_percent_of_the_mean_size": 24.6, "mean_absolute_difference_in_changes_between_members_as_percent_of_their_mean_size": null}, "LDA against r²SCAN+rVV10": {"on_each_member's_sign": {"agree": 6, "disagree": 0}, "on_each_pair's_order": {"agree": 5, "disagree": 0, "too_close_to_tell": 10}, "mean_difference": -0.123, "mean_absolute_difference_as_percent_of_the_mean_size": 20.3, "mean_absolute_difference_in_changes_between_members_as_percent_of_their_mean_size": null}, "one-shot HSE06 against r²SCAN+rVV10": {"on_each_member's_sign": {"agree": 6, "disagree": 0}, "on_each_pair's_order": {"agree": 5, "disagree": 0, "too_close_to_tell": 10}, "mean_difference": -0.166, "mean_absolute_difference_as_percent_of_the_mean_size": 27.4, "mean_absolute_difference_in_changes_between_members_as_percent_of_their_mean_size": null}, "HSE06 against r²SCAN+rVV10": {"on_each_member's_sign": {"agree": 2, "disagree": 0}, "on_each_pair's_order": {"agree": 1, "disagree": 0}, "mean_difference": -0.158, "mean_absolute_difference_as_percent_of_the_mean_size": 26.8, "mean_absolute_difference_in_changes_between_members_as_percent_of_their_mean_size": 21.2}}}, {"quantity": "the film's energy over the compound's usual crystal, against free H2O at 0 K, in meV per cation", "methods_and_checks": ["Single points, in VASP unless another code is named, on r²SCAN+rVV10 structures that the learned potential PET-MAD searched, at 0 K with static nuclei. One-shot HSE06 is HSE06's energy and levels on r²SCAN+rVV10's orbitals, without self-consistency. It hasn't been checked against measurements. A search with twice the effort, from another seed, found a lower form, by over 0.02 J/m², in 3 of 34 films with an ending or moved ions that keep their phase. The largest gain was 0.09 J/m², or 8% of their mean surface energy. The records give the forms so found, but a film with no such start may have missed as much."], "members": [{"member": "2 layers", "note": "Its polar shift is only rough, and can be off by up to 40% of the crystal's. It's taken from its middle cations' bonded anions alone, as the film is too thin or too rearranged for their whole cages.", "r²SCAN+rVV10": 323.9, "r²SCAN": 261.5, "PBEsol": 246.1, "LDA": 257.7, "one-shot HSE06": 236.0, "HSE06": 236.2}, {"member": "3 layers", "r²SCAN+rVV10": 228.5, "r²SCAN": 184.2, "PBEsol": 173.4, "LDA": 181.3, "one-shot HSE06": 167.4, "HSE06": 167.5}, {"member": "4 layers", "r²SCAN+rVV10": 172.7, "r²SCAN": 138.6, "PBEsol": 130.5, "LDA": 137.0, "one-shot HSE06": 125.8}, {"member": "6 layers", "note": "The bare film that its change counts from is only metastable, 0.14 J/m² over one that has left the phase, in r²SCAN+rVV10.", "r²SCAN+rVV10": 115.6, "r²SCAN": 92.2, "PBEsol": 86.9, "LDA": 92.3, "one-shot HSE06": 83.6}, {"member": "7 layers", "r²SCAN+rVV10": 99.1, "r²SCAN": 78.9, "PBEsol": 74.4, "LDA": 79.3, "one-shot HSE06": 71.5}, {"member": "10 layers", "r²SCAN+rVV10": 69.4, "r²SCAN": 55.2, "PBEsol": 52.0, "LDA": 55.6, "one-shot HSE06": 50.0}], "agreement": {"margin": 3.0, "all methods": {"on_each_member's_sign": {"agree": 6, "disagree": 0}, "on_each_pair's_order": {"agree": 15, "disagree": 0}}, "r²SCAN against r²SCAN+rVV10": {"on_each_member's_sign": {"agree": 6, "disagree": 0}, "on_each_pair's_order": {"agree": 15, "disagree": 0}, "mean_difference": -33.1, "mean_absolute_difference_as_percent_of_the_mean_size": 19.7, "mean_absolute_difference_in_changes_between_members_as_percent_of_their_mean_size": 18.9}, "PBEsol against r²SCAN+rVV10": {"on_each_member's_sign": {"agree": 6, "disagree": 0}, "on_each_pair's_order": {"agree": 15, "disagree": 0}, "mean_difference": -41.0, "mean_absolute_difference_as_percent_of_the_mean_size": 24.4, "mean_absolute_difference_in_changes_between_members_as_percent_of_their_mean_size": 23.7}, "LDA against r²SCAN+rVV10": {"on_each_member's_sign": {"agree": 6, "disagree": 0}, "on_each_pair's_order": {"agree": 15, "disagree": 0}, "mean_difference": -34.3, "mean_absolute_difference_as_percent_of_the_mean_size": 20.4, "mean_absolute_difference_in_changes_between_members_as_percent_of_their_mean_size": 20.8}, "one-shot HSE06 against r²SCAN+rVV10": {"on_each_member's_sign": {"agree": 6, "disagree": 0}, "on_each_pair's_order": {"agree": 15, "disagree": 0}, "mean_difference": -45.8, "mean_absolute_difference_as_percent_of_the_mean_size": 27.2, "mean_absolute_difference_in_changes_between_members_as_percent_of_their_mean_size": 26.7}, "HSE06 against r²SCAN+rVV10": {"on_each_member's_sign": {"agree": 2, "disagree": 0}, "on_each_pair's_order": {"agree": 1, "disagree": 0}, "mean_difference": -74.3, "mean_absolute_difference_as_percent_of_the_mean_size": 26.9, "mean_absolute_difference_in_changes_between_members_as_percent_of_their_mean_size": 28.0}}}, {"quantity": "the film's gap, in eV", "methods_and_checks": ["Single points, in VASP unless another code is named, on r²SCAN+rVV10 structures that the learned potential PET-MAD searched, at 0 K with static nuclei. One-shot HSE06 is HSE06's energy and levels on r²SCAN+rVV10's orbitals, without self-consistency. The crystals' ionisation energies in HSE06, one-shot or self-consistent, against 9 from photoemission on oxides and GaN: 7% off on average (our mark is 10%), and 3 are too large in size; the changes between them are 71% off (mark 50%), and 24 of 27 go the right way. This missed our marks. A search with twice the effort, from another seed, found a lower form, by over 0.02 J/m², in 3 of 34 films with an ending or moved ions that keep their phase. The largest gain was 0.09 J/m², or 8% of their mean surface energy. The records give the forms so found, but a film with no such start may have missed as much. With hydrogen on the faces, the levels depend on which of several nearly tied arrangements is lowest. In 33 of our first 94 watered films with several forms, those within 0.1 eV of each other differed by over 0.5 eV in the vacuum's step, and by up to 1.9 eV, or 30% of an ionisation energy. One-shot gaps are wider than self-consistent ones by 10% in TiO2, 32% in CeO2, and within 5% of them in our other compounds that had both."], "members": [{"member": "2 layers", "note": "Its polar shift is only rough, and can be off by up to 40% of the crystal's. It's taken from its middle cations' bonded anions alone, as the film is too thin or too rearranged for their whole cages.", "r²SCAN+rVV10": 1.85, "one-shot HSE06": 3.18, "HSE06": 3.02}, {"member": "3 layers", "r²SCAN+rVV10": 1.65, "one-shot HSE06": 3.01, "HSE06": 2.88}, {"member": "4 layers", "r²SCAN+rVV10": 1.56, "one-shot HSE06": 2.91}, {"member": "6 layers", "note": "The bare film that its change counts from is only metastable, 0.14 J/m² over one that has left the phase, in r²SCAN+rVV10.", "r²SCAN+rVV10": 1.34, "one-shot HSE06": 2.69}, {"member": "7 layers", "r²SCAN+rVV10": 1.23, "one-shot HSE06": 2.58}, {"member": "10 layers", "r²SCAN+rVV10": 0.91, "one-shot HSE06": 2.24}], "agreement": {"margin": 0.05, "all methods": {"on_each_member's_sign": {"agree": 6, "disagree": 0}, "on_each_pair's_order": {"agree": 15, "disagree": 0}}, "one-shot HSE06 against r²SCAN+rVV10": {"on_each_member's_sign": {"agree": 6, "disagree": 0}, "on_each_pair's_order": {"agree": 15, "disagree": 0}, "mean_difference": 1.34, "mean_absolute_difference_as_percent_of_the_mean_size": 94.5, "mean_absolute_difference_in_changes_between_members_as_percent_of_their_mean_size": 3.4}, "HSE06 against r²SCAN+rVV10": {"on_each_member's_sign": {"agree": 2, "disagree": 0}, "on_each_pair's_order": {"agree": 1, "disagree": 0}, "mean_difference": 1.2, "mean_absolute_difference_as_percent_of_the_mean_size": 68.6, "mean_absolute_difference_in_changes_between_members_as_percent_of_their_mean_size": 30.0}}}, {"quantity": "the crystal's ionisation energy through the film's faces, as their mean, in eV", "methods_and_checks": ["Single points, in VASP unless another code is named, on r²SCAN+rVV10 structures that the learned potential PET-MAD searched, at 0 K with static nuclei. One-shot HSE06 is HSE06's energy and levels on r²SCAN+rVV10's orbitals, without self-consistency. The crystals' ionisation energies in HSE06, one-shot or self-consistent, against 9 from photoemission on oxides and GaN: 7% off on average (our mark is 10%), and 3 are too large in size; the changes between them are 71% off (mark 50%), and 24 of 27 go the right way. This missed our marks. A search with twice the effort, from another seed, found a lower form, by over 0.02 J/m², in 3 of 34 films with an ending or moved ions that keep their phase. The largest gain was 0.09 J/m², or 8% of their mean surface energy. The records give the forms so found, but a film with no such start may have missed as much. With hydrogen on the faces, the levels depend on which of several nearly tied arrangements is lowest. In 33 of our first 94 watered films with several forms, those within 0.1 eV of each other differed by over 0.5 eV in the vacuum's step, and by up to 1.9 eV, or 30% of an ionisation energy. One-shot gaps are wider than self-consistent ones by 10% in TiO2, 32% in CeO2, and within 5% of them in our other compounds that had both."], "members": [{"member": "2 layers", "note": "Its polar shift is only rough, and can be off by up to 40% of the crystal's. It's taken from its middle cations' bonded anions alone, as the film is too thin or too rearranged for their whole cages.", "r²SCAN+rVV10": 4.74, "one-shot HSE06": 5.8, "HSE06": 5.57}, {"member": "3 layers", "r²SCAN+rVV10": 4.57, "one-shot HSE06": 5.63, "HSE06": 5.39}, {"member": "4 layers", "r²SCAN+rVV10": 4.58, "one-shot HSE06": 5.64}, {"member": "6 layers", "note": "The bare film that its change counts from is only metastable, 0.14 J/m² over one that has left the phase, in r²SCAN+rVV10.", "r²SCAN+rVV10": 4.59, "one-shot HSE06": 5.65}, {"member": "7 layers", "r²SCAN+rVV10": 4.58, "one-shot HSE06": 5.64}, {"member": "10 layers", "r²SCAN+rVV10": 4.58, "one-shot HSE06": 5.64}], "agreement": {"margin": 0.05, "all methods": {"on_each_member's_sign": {"agree": 6, "disagree": 0}, "on_each_pair's_order": {"agree": 5, "disagree": 0, "too_close_to_tell": 10}}, "one-shot HSE06 against r²SCAN+rVV10": {"on_each_member's_sign": {"agree": 6, "disagree": 0}, "on_each_pair's_order": {"agree": 5, "disagree": 0, "too_close_to_tell": 10}, "mean_difference": 1.06, "mean_absolute_difference_as_percent_of_the_mean_size": 23.0, "mean_absolute_difference_in_changes_between_members_as_percent_of_their_mean_size": 0.0}, "HSE06 against r²SCAN+rVV10": {"on_each_member's_sign": {"agree": 2, "disagree": 0}, "on_each_pair's_order": {"agree": 1, "disagree": 0}, "mean_difference": 0.825, "mean_absolute_difference_as_percent_of_the_mean_size": 17.7, "mean_absolute_difference_in_changes_between_members_as_percent_of_their_mean_size": 5.9}}}, {"quantity": "the mean surface stress, in N/m", "methods_and_checks": ["Single points, in VASP unless another code is named, on r²SCAN+rVV10 structures that the learned potential PET-MAD searched, at 0 K with static nuclei. One-shot HSE06 is HSE06's energy and levels on r²SCAN+rVV10's orbitals, without self-consistency. It hasn't been checked against measurements. A search with twice the effort, from another seed, found a lower form, by over 0.02 J/m², in 3 of 34 films with an ending or moved ions that keep their phase. The largest gain was 0.09 J/m², or 8% of their mean surface energy. The records give the forms so found, but a film with no such start may have missed as much."], "members": [{"member": "2 layers", "note": "Its polar shift is only rough, and can be off by up to 40% of the crystal's. It's taken from its middle cations' bonded anions alone, as the film is too thin or too rearranged for their whole cages.", "r²SCAN+rVV10": 0.89}, {"member": "3 layers", "r²SCAN+rVV10": 0.84}, {"member": "4 layers", "r²SCAN+rVV10": 0.89}, {"member": "6 layers", "note": "The bare film that its change counts from is only metastable, 0.14 J/m² over one that has left the phase, in r²SCAN+rVV10.", "r²SCAN+rVV10": 1.09}, {"member": "7 layers", "r²SCAN+rVV10": 1.14}, {"member": "10 layers", "r²SCAN+rVV10": 1.28}]}, {"quantity": "the vacuum's level beside the polarisation's negative face, over that beside its positive one, in eV", "methods_and_checks": ["Single points, in VASP unless another code is named, on r²SCAN+rVV10 structures that the learned potential PET-MAD searched, at 0 K with static nuclei. One-shot HSE06 is HSE06's energy and levels on r²SCAN+rVV10's orbitals, without self-consistency. It hasn't been checked against measurements. A search with twice the effort, from another seed, found a lower form, by over 0.02 J/m², in 3 of 34 films with an ending or moved ions that keep their phase. The largest gain was 0.09 J/m², or 8% of their mean surface energy. The records give the forms so found, but a film with no such start may have missed as much. With hydrogen on the faces, the levels depend on which of several nearly tied arrangements is lowest. In 33 of our first 94 watered films with several forms, those within 0.1 eV of each other differed by over 0.5 eV in the vacuum's step, and by up to 1.9 eV, or 30% of an ionisation energy."], "members": [{"member": "2 layers", "note": "Its polar shift is only rough, and can be off by up to 40% of the crystal's. It's taken from its middle cations' bonded anions alone, as the film is too thin or too rearranged for their whole cages.", "r²SCAN+rVV10": 0.98, "r²SCAN": 0.99, "PBEsol": 0.88, "LDA": 0.91}, {"member": "3 layers", "r²SCAN+rVV10": 0.83, "r²SCAN": 0.83, "PBEsol": 0.72, "LDA": 0.75}, {"member": "4 layers", "r²SCAN+rVV10": 0.74, "r²SCAN": 0.74, "PBEsol": 0.63, "LDA": 0.66}, {"member": "6 layers", "note": "The bare film that its change counts from is only metastable, 0.14 J/m² over one that has left the phase, in r²SCAN+rVV10.", "r²SCAN+rVV10": 0.53, "r²SCAN": 0.53, "PBEsol": 0.44, "LDA": 0.48}, {"member": "7 layers", "r²SCAN+rVV10": 0.42, "r²SCAN": 0.41, "PBEsol": 0.34, "LDA": 0.38}, {"member": "10 layers", "r²SCAN+rVV10": 0.07, "r²SCAN": 0.06, "PBEsol": 0.05, "LDA": 0.09}], "agreement": {"margin": 0.05, "all methods": {"on_each_member's_sign": {"agree": 5, "disagree": 0, "too_close_to_tell": 1}, "on_each_pair's_order": {"agree": 15, "disagree": 0}}, "r²SCAN against r²SCAN+rVV10": {"on_each_member's_sign": {"agree": 6, "disagree": 0}, "on_each_pair's_order": {"agree": 15, "disagree": 0}, "mean_difference": -0.00167, "mean_absolute_difference_as_percent_of_the_mean_size": 0.8, "mean_absolute_difference_in_changes_between_members_as_percent_of_their_mean_size": 2.2}, "PBEsol against r²SCAN+rVV10": {"on_each_member's_sign": {"agree": 5, "disagree": 0, "too_close_to_tell": 1}, "on_each_pair's_order": {"agree": 15, "disagree": 0}, "mean_difference": -0.085, "mean_absolute_difference_as_percent_of_the_mean_size": 14.3, "mean_absolute_difference_in_changes_between_members_as_percent_of_their_mean_size": 9.2}, "LDA against r²SCAN+rVV10": {"on_each_member's_sign": {"agree": 6, "disagree": 0}, "on_each_pair's_order": {"agree": 15, "disagree": 0}, "mean_difference": -0.05, "mean_absolute_difference_as_percent_of_the_mean_size": 9.5, "mean_absolute_difference_in_changes_between_members_as_percent_of_their_mean_size": 10.7}}}, {"quantity": "the polar shift in the film's middle, as a percentage of the crystal's", "methods_and_checks": ["Single points, in VASP unless another code is named, on r²SCAN+rVV10 structures that the learned potential PET-MAD searched, at 0 K with static nuclei. One-shot HSE06 is HSE06's energy and levels on r²SCAN+rVV10's orbitals, without self-consistency. It hasn't been checked against measurements. A search with twice the effort, from another seed, found a lower form, by over 0.02 J/m², in 3 of 34 films with an ending or moved ions that keep their phase. The largest gain was 0.09 J/m², or 8% of their mean surface energy. The records give the forms so found, but a film with no such start may have missed as much. With hydrogen on the faces, the levels depend on which of several nearly tied arrangements is lowest. In 33 of our first 94 watered films with several forms, those within 0.1 eV of each other differed by over 0.5 eV in the vacuum's step, and by up to 1.9 eV, or 30% of an ionisation energy."], "members": [{"member": "2 layers", "note": "Its polar shift is only rough, and can be off by up to 40% of the crystal's. It's taken from its middle cations' bonded anions alone, as the film is too thin or too rearranged for their whole cages."}, {"member": "3 layers", "r²SCAN+rVV10": 102.0}, {"member": "4 layers"}, {"member": "6 layers", "note": "The bare film that its change counts from is only metastable, 0.14 J/m² over one that has left the phase, in r²SCAN+rVV10."}, {"member": "7 layers"}, {"member": "10 layers"}]}, {"quantity": "the energy of the change from the bare film, against free H2O at 0 K, in eV for each pair of charges", "methods_and_checks": ["Single points, in VASP unless another code is named, on r²SCAN+rVV10 structures that the learned potential PET-MAD searched, at 0 K with static nuclei. One-shot HSE06 is HSE06's energy and levels on r²SCAN+rVV10's orbitals, without self-consistency. It hasn't been checked against measurements. A search with twice the effort, from another seed, found a lower form, by over 0.02 J/m², in 3 of 34 films with an ending or moved ions that keep their phase. The largest gain was 0.09 J/m², or 8% of their mean surface energy. The records give the forms so found, but a film with no such start may have missed as much."], "members": [{"member": "6 layers", "note": "The bare film that its change counts from is only metastable, 0.14 J/m² over one that has left the phase, in r²SCAN+rVV10.", "r²SCAN+rVV10": -3.107, "r²SCAN": -3.07, "PBEsol": -2.694, "LDA": -2.645}, {"member": "7 layers", "r²SCAN+rVV10": -3.299, "r²SCAN": -3.25, "PBEsol": -2.861, "LDA": -2.91}, {"member": "10 layers", "r²SCAN+rVV10": -3.474, "r²SCAN": -3.427, "PBEsol": -3.021, "LDA": -3.096}], "agreement": {"margin": 0.03, "all methods": {"on_each_member's_sign": {"agree": 3, "disagree": 0}, "on_each_pair's_order": {"agree": 3, "disagree": 0}}, "r²SCAN against r²SCAN+rVV10": {"on_each_member's_sign": {"agree": 3, "disagree": 0}, "on_each_pair's_order": {"agree": 3, "disagree": 0}, "mean_difference": 0.0443, "mean_absolute_difference_as_percent_of_the_mean_size": 1.3, "mean_absolute_difference_in_changes_between_members_as_percent_of_their_mean_size": 3.3}, "PBEsol against r²SCAN+rVV10": {"on_each_member's_sign": {"agree": 3, "disagree": 0}, "on_each_pair's_order": {"agree": 3, "disagree": 0}, "mean_difference": 0.435, "mean_absolute_difference_as_percent_of_the_mean_size": 13.2, "mean_absolute_difference_in_changes_between_members_as_percent_of_their_mean_size": 10.9}, "LDA against r²SCAN+rVV10": {"on_each_member's_sign": {"agree": 3, "disagree": 0}, "on_each_pair's_order": {"agree": 3, "disagree": 0}, "mean_difference": 0.41, "mean_absolute_difference_as_percent_of_the_mean_size": 12.4, "mean_absolute_difference_in_changes_between_members_as_percent_of_their_mean_size": 22.9}}}]}